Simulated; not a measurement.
{"material": "amorphous SiO₂/largely crystalline HfO₂ with an oxide layer of 75% In and 25% La", "family": "dipole layers between amorphous silica and largely crystalline hafnia", "design": {"dopant": "La", "codopant": "In", "share": 75}, "added_cations_1e14_per_cm2": {"In": 5.44, "La": 1.81}, "method": "Learned potentials made this structure. NEP89 quenched the two films, and PET-MAD relaxed them, and then, with every mass set to 25 u, melted the middle of the stack at 5000 K, held it at 3200 K for 4.5 ps, cooled it to 1400 K in 9 ps and then to 100 K, and relaxed it. r²SCAN at 500 eV (PAW, Γ point, dipole correction) then relaxed it for up to 12 steps, towards 0.12 eV/Å. Atoms tagged 0 stayed where the potentials put them, and those tagged 2 moved as one body. The undoped stacks' and crystalline oxides' values were calculated beforehand in the DFT code, with the same PAW files. A threshold shift is the vacuum step of a blank, which is the same stack with a layer of HfO₂, less this stack's.", "check_against_measurements": "This method missed its check: for six elements, differences between mean shifts were 0.32 V off, where 0.25 was allowed and predicting no change gives 0.44. That supports a large change's direction, and not its size. The other quantities are unchecked. No measured shift was compared for In.", "limits": "There is no silicon channel, gate metal or fixed charge, and the layer was put at the interface by hand. The potentials have no explicit long-range electrostatics. PET-MAD's energies favour large dipoles more than r²SCAN's do, so it probably exaggerates differences between layers. The slab's free faces can set its gap. The melt's height is fixed by an assumed volume for each oxide, which the added thickness mostly repeats.", "note": "This is one small glass. Its step scatters from glass to glass by 0.6 to 1.2 V, depending on the layer, so only the mean of many is a prediction. A state's shares are as the DFT code divides it among the atoms, and another division would give other shares.", "zero_of_the_shifts": "The blank only adds HfO₂ to HfO₂, which should shift nothing, yet its vacuum step lies 0.26 ± 0.05 V from that of the stack with no layer, for an unknown cause. So the zero of these shifts is unsure by about that much, and those from the blank were mostly more negative than the measured ones. This layer's mean shift is negative from the blank and positive from the stack with no layer, so the calculation doesn't show which way it moves a threshold.", "threshold_shift_of_all_cells_V": {"mean": -0.252, "standard_error": 0.069, "cells": 127, "mean_from_the_stack_with_no_layer": 0.016}, "r2SCAN": {"vacuum_step_hafnia_less_silica_eV": -1.584, "slab_gap_eV": 3.362, "highest_filled_state_shares": {"Si": 0.0, "O": 0.96, "Hf": 0.04, "La": 0.0, "In": 0.0}, "lowest_empty_state_shares": {"Si": 0.01, "O": 0.52, "Hf": 0.11, "La": 0.03, "In": 0.34}, "threshold_shift_V": -0.211, "largest_force_left_eV_per_angstrom": 0.077, "dopants": {"In": {"effective_coordination_number": 4.21, "oxygen_bond_angstrom": 2.106, "share_of_its_oxygens_on_Si": 0.45, "share_of_its_oxygens_on_Hf": 0.59}, "La": {"effective_coordination_number": 6.48, "oxygen_bond_angstrom": 2.504, "share_of_its_oxygens_on_Si": 0.07, "share_of_its_oxygens_on_Hf": 0.93}}, "Si_O_Si_bridges": 41, "oxygens_on_one_Si": 14, "O_O_bonds": 0}, "structure_from_the_learned_potentials": {"cell_angstrom": [10.5, 10.5, 29.0], "elements": "Si O O Si O O Si O O O O O O O O O O O Si Si O Si O O O O Si Si O O Si O O Si Si O Si O Si Si O O O O Si Si O O O O O O O Si Si O O O Si Si Si O O Si O O O Si O O O Si O O O O Hf O O O O Hf O O O O Hf O O O O O O Hf O Hf O O Hf O O O O Hf Hf Hf Hf Hf O Hf Hf Hf Hf O Hf Hf Hf O Hf O O O O Hf O Hf O O O O O O O O O O Hf O O Hf O Hf O O O La O O In In O O In O O O O In O O O In In La", "tags": "00100110100011011001000010011011101100100111100001101101110010010111010111121121111211222212122221221222112121112122112211122111221212221122211211111111111111111111", "positions_angstrom": [[9.808, 4.388, 6.014], [6.827, 3.411, 7.808], [9.66, 6.835, 12.204], [0.954, 9.727, 6.462], [6.502, 7.398, 5.466], [5.052, 7.038, 9.808], [2.922, 4.455, 9.114], [2.878, 5.903, 8.37], [8.509, 7.27, 9.837], [0.759, 0.532, 5.476], [5.803, 4.938, 6.018], [9.678, 7.114, 7.469], [4.799, 5.572, 12.096], [4.616, 0.51, 11.445], [9.866, 4.404, 7.629], [2.914, 8.314, 9.096], [7.644, 9.291, 11.15], [4.779, 7.23, 7.303], [6.358, 0.833, 6.45], [8.388, 0.172, 11.076], [8.28, 4.0, 5.62], [10.03, 7.358, 5.906], [0.396, 3.266, 5.521], [7.738, 0.859, 7.348], [6.319, 4.446, 10.23], [0.888, 8.255, 5.78], [6.811, 3.658, 6.211], [9.96, 6.924, 10.636], [2.317, 9.785, 11.159], [4.859, 0.7, 7.166], [0.005, 4.184, 9.096], [2.728, 7.21, 11.477], [5.394, 2.931, 12.15], [3.263, 0.778, 7.6], [5.826, 3.408, 9.057], [2.885, 4.674, 10.72], [3.914, 7.117, 8.646], [10.159, 9.804, 7.484], [5.796, 1.605, 11.288], [6.037, 6.415, 6.661], [4.265, 3.652, 8.627], [7.876, 6.288, 14.944], [5.881, 1.939, 9.707], [1.542, 3.711, 8.794], [3.182, 5.722, 11.918], [0.844, 1.93, 6.326], [7.196, 6.24, 7.819], [6.655, 10.052, 5.468], [10.175, 5.834, 5.34], [2.305, 1.868, 11.483], [0.022, 5.599, 9.92], [2.39, 1.992, 6.889], [0.513, 8.112, 10.315], [3.093, 0.661, 10.81], [7.415, 8.677, 5.863], [7.308, 1.237, 11.707], [9.818, 3.137, 10.101], [3.198, 0.868, 9.203], [9.21, 0.554, 7.995], [8.287, 7.394, 8.238], [0.429, 3.631, 14.809], [6.299, 2.237, 5.605], [8.869, 8.301, 5.218], [2.106, 8.337, 10.503], [10.222, 1.77, 7.526], [7.067, 4.932, 12.809], [9.72, 0.438, 12.026], [5.901, 4.425, 11.804], [7.6, 8.695, 7.505], [8.977, 0.453, 9.584], [2.43, 9.941, 7.13], [6.645, 6.149, 13.846], [8.938, 2.23, 18.563], [0.444, 10.052, 17.822], [1.198, 5.308, 17.961], [6.245, 8.899, 23.77], [4.425, 0.147, 19.465], [5.022, 0.202, 17.561], [2.747, 8.902, 23.772], [9.734, 0.012, 20.197], [8.624, 0.542, 15.969], [10.162, 1.406, 17.099], [6.654, 2.452, 19.681], [4.491, 6.496, 21.768], [4.255, 8.641, 18.892], [3.14, 9.842, 16.151], [4.49, 2.498, 23.344], [9.743, 6.46, 23.729], [0.993, 9.221, 21.959], [2.743, 3.647, 23.782], [8.947, 8.944, 14.402], [6.241, 1.205, 23.715], [2.03, 3.46, 15.199], [2.744, 10.336, 22.239], [0.986, 1.25, 21.759], [6.245, 10.336, 22.242], [4.489, 1.246, 21.758], [6.336, 5.057, 20.092], [9.745, 10.34, 22.245], [9.745, 8.904, 23.777], [6.5, 8.228, 16.349], [4.494, 9.219, 21.953], [7.994, 1.249, 21.763], [4.495, 7.752, 23.349], [0.775, 9.274, 19.608], [7.833, 3.996, 19.035], [0.991, 2.498, 23.349], [10.167, 6.556, 18.316], [6.238, 3.647, 23.772], [7.948, 0.783, 19.588], [9.867, 7.03, 14.186], [6.582, 5.876, 16.68], [7.996, 7.752, 23.35], [2.933, 4.846, 19.97], [6.242, 5.087, 22.248], [2.742, 5.088, 22.254], [3.099, 6.183, 18.19], [1.525, 7.78, 18.356], [0.994, 7.754, 23.354], [9.741, 1.208, 23.72], [2.541, 10.204, 20.126], [0.807, 0.379, 15.534], [5.444, 5.688, 14.918], [9.743, 5.09, 22.255], [7.997, 6.498, 21.767], [8.291, 9.092, 16.347], [7.973, 9.68, 18.31], [6.276, 10.177, 20.189], [7.994, 3.972, 21.962], [7.998, 9.221, 21.957], [3.814, 2.056, 18.981], [2.744, 6.459, 23.725], [10.063, 3.044, 16.046], [2.739, 1.205, 23.71], [0.993, 3.974, 21.967], [6.247, 6.457, 23.72], [4.637, 8.757, 16.986], [1.279, 2.208, 18.114], [4.489, 3.97, 21.957], [7.992, 2.501, 23.349], [9.741, 3.649, 23.781], [1.416, 8.884, 16.262], [9.742, 4.753, 19.806], [0.989, 6.501, 21.771], [3.672, 4.535, 17.148], [7.139, 7.733, 19.727], [6.82, 4.06, 17.348], [9.83, 7.716, 16.639], [6.387, 7.767, 11.088], [0.347, 2.256, 11.578], [8.102, 6.172, 18.15], [5.208, 6.594, 17.916], [3.223, 5.296, 15.191], [10.485, 2.582, 13.586], [2.523, 5.392, 13.314], [0.037, 5.185, 14.607], [1.015, 8.033, 14.548], [4.792, 3.646, 19.703], [3.088, 7.216, 16.367], [6.396, 7.521, 13.076], [9.749, 7.829, 19.745], [1.107, 3.752, 19.424], [9.793, 0.409, 14.108], [3.125, 1.908, 16.739]]}, "structure_after_r2SCAN": {"cell_angstrom": [10.5, 10.5, 29.0], "elements": "Si O O Si O O Si O O O O O O O O O O O Si Si O Si O O O O Si Si O O Si O O Si Si O Si O Si Si O O O O Si Si O O O O O O O Si Si O O O Si Si Si O O Si O O O Si O O O Si O O O O Hf O O O O Hf O O O O Hf O O O O O O Hf O Hf O O Hf O O O O Hf Hf Hf Hf Hf O Hf Hf Hf Hf O Hf Hf Hf O Hf O O O O Hf O Hf O O O O O O O O O O Hf O O Hf O Hf O O O La O O In In O O In O O O O In O O O In In La", "tags": "00100110100011011001000010011011101100100111100001101101110010010111010111121121111211222212122221221222112121112122112211122111221212221122211211111111111111111111", "positions_angstrom": [[9.808, 4.388, 6.014], [6.827, 3.411, 7.808], [9.622, 6.682, 12.18], [0.954, 9.727, 6.462], [6.502, 7.398, 5.466], [5.037, 7.012, 9.809], [2.918, 4.453, 9.105], [2.878, 5.903, 8.37], [8.51, 7.238, 9.837], [0.759, 0.532, 5.476], [5.803, 4.938, 6.018], [9.678, 7.114, 7.469], [4.798, 5.527, 12.061], [4.615, 0.448, 11.425], [9.866, 4.404, 7.629], [2.898, 8.292, 9.121], [7.551, 9.299, 11.05], [4.779, 7.23, 7.303], [6.358, 0.833, 6.45], [8.353, 0.146, 11.042], [8.28, 4.0, 5.62], [10.03, 7.358, 5.906], [0.396, 3.266, 5.521], [7.738, 0.859, 7.348], [6.328, 4.397, 10.227], [0.888, 8.255, 5.78], [6.811, 3.658, 6.211], [9.957, 6.865, 10.63], [2.317, 9.738, 11.182], [4.859, 0.7, 7.166], [0.019, 4.159, 9.081], [2.709, 7.154, 11.515], [5.336, 2.871, 12.114], [3.263, 0.778, 7.6], [5.82, 3.382, 9.048], [2.861, 4.638, 10.712], [3.914, 7.117, 8.646], [10.159, 9.804, 7.484], [5.78, 1.554, 11.257], [6.037, 6.415, 6.661], [4.265, 3.652, 8.627], [7.805, 6.097, 14.979], [5.867, 1.901, 9.68], [1.552, 3.691, 8.765], [3.173, 5.659, 11.929], [0.844, 1.93, 6.326], [7.196, 6.24, 7.819], [6.655, 10.052, 5.468], [10.175, 5.834, 5.34], [2.306, 1.812, 11.502], [0.051, 5.576, 9.888], [2.39, 1.992, 6.889], [0.499, 8.076, 10.366], [3.087, 0.611, 10.809], [7.415, 8.677, 5.863], [7.296, 1.222, 11.696], [9.83, 3.114, 10.089], [3.186, 0.843, 9.206], [9.21, 0.554, 7.995], [8.287, 7.394, 8.238], [0.417, 3.486, 14.818], [6.299, 2.237, 5.605], [8.869, 8.301, 5.218], [2.099, 8.287, 10.534], [10.222, 1.77, 7.526], [7.049, 4.803, 12.806], [9.698, 0.375, 11.975], [5.878, 4.356, 11.787], [7.6, 8.695, 7.505], [8.972, 0.452, 9.574], [2.43, 9.941, 7.13], [6.621, 6.021, 13.836], [8.811, 1.943, 18.474], [0.263, 9.815, 17.662], [1.283, 5.181, 17.758], [6.061, 8.565, 23.606], [4.204, -0.07, 19.366], [4.921, -0.029, 17.484], [2.563, 8.568, 23.608], [9.497, -0.322, 20.037], [8.56, 0.361, 15.815], [10.032, 1.216, 17.019], [6.489, 2.179, 19.503], [4.308, 6.163, 21.604], [3.831, 8.402, 18.666], [3.091, 9.614, 15.924], [4.306, 2.165, 23.18], [9.559, 6.126, 23.565], [0.809, 8.887, 21.795], [2.559, 3.313, 23.618], [8.973, 8.79, 14.274], [6.057, 0.872, 23.551], [2.021, 3.335, 15.263], [2.56, 10.002, 22.075], [0.802, 0.917, 21.595], [6.061, 10.003, 22.078], [4.305, 0.912, 21.595], [6.214, 4.796, 19.907], [9.561, 10.007, 22.081], [9.561, 8.57, 23.613], [6.369, 8.197, 15.948], [4.31, 8.885, 21.789], [7.81, 0.916, 21.599], [4.311, 7.419, 23.185], [0.574, 9.042, 19.453], [7.742, 3.716, 18.923], [0.807, 2.165, 23.185], [10.091, 6.258, 18.098], [6.054, 3.314, 23.608], [7.719, 0.508, 19.427], [9.814, 6.85, 14.165], [6.367, 5.557, 16.645], [7.812, 7.419, 23.186], [2.838, 4.688, 19.813], [6.058, 4.753, 22.084], [2.558, 4.754, 22.091], [3.117, 6.31, 18.273], [1.374, 7.588, 18.223], [0.81, 7.421, 23.19], [9.558, 0.874, 23.556], [2.328, 9.968, 19.981], [0.823, 0.245, 15.46], [5.363, 5.54, 14.827], [9.56, 4.756, 22.092], [7.813, 6.165, 21.603], [8.185, 8.892, 16.168], [7.8, 9.425, 18.115], [6.066, 9.861, 20.016], [7.81, 3.639, 21.798], [7.814, 8.888, 21.793], [3.654, 1.813, 18.793], [2.56, 6.126, 23.561], [9.999, 2.9, 16.015], [2.555, 0.872, 23.546], [0.809, 3.64, 21.803], [6.063, 6.123, 23.556], [4.62, 8.612, 16.816], [1.201, 1.937, 17.942], [4.305, 3.636, 21.793], [7.808, 2.167, 23.185], [9.557, 3.316, 23.617], [1.349, 8.673, 16.157], [9.685, 4.469, 19.554], [0.806, 6.168, 21.607], [4.077, 4.679, 17.23], [7.133, 7.433, 19.584], [6.692, 3.739, 17.256], [9.75, 7.481, 16.465], [6.416, 7.676, 11.075], [0.345, 2.206, 11.55], [8.027, 5.846, 17.956], [5.374, 6.748, 17.921], [3.151, 5.171, 15.243], [10.538, 2.456, 13.575], [2.547, 5.255, 13.321], [0.05, 5.037, 14.604], [1.002, 7.814, 14.466], [4.667, 3.519, 19.192], [3.054, 7.044, 16.33], [6.473, 7.399, 13.05], [9.621, 7.509, 19.534], [1.118, 3.576, 19.14], [9.791, 0.26, 14.033], [2.98, 1.45, 16.476]]}, "run_times": ["melt and quench of 2 cells with the learned potential PET-MAD, 64 runs (164 atoms): 2,007 to 5,425 s each on 4 vCPUs (AMD EPYC, Intel Xeon).", "r²SCAN relaxation, 127 runs (164 atoms): 134 to 1,088 s each on 16 vCPUs (AMD EPYC, Intel Xeon).", "HSE06 single point, 4 runs (164 atoms): 428 to 749 s each on 16 vCPUs (AMD EPYC)."]}